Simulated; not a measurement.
{"formula": "Zr2TaC2", "space_group": "C2/c", "property": "shifts of the vibrations at Γ with pressure", "method": {"name": "harmonic modes at Γ, from force constants by perturbation theory in r²SCAN, in cells with 2% less and more volume, with the shape and atoms relaxed", "program": "The DFT code, with our own scripts for the modes and their slopes", "known_error": "In our only test on a metal, Sb, the slope was nearly twice the measured one, while in 14 insulators without moments, half of 62 measured slopes, all under 10 cm⁻¹ per GPa, were met within 0.4."}, "notes": ["A Grüneisen parameter is −d ln ν/d ln V, and a slope is that times the frequency over the bulk modulus, both at zero pressure and 0 K.", "In our tests, two codes' Grüneisen parameters differed by up to 0.15 for lines above 170 cm⁻¹, and mostly by up to 0.4 for those from 90 to 150, and none under 90 was compared. For a line near 90 cm⁻¹ that pressure softens fast, they were −5.9 and −4.4.", "In our tests on 20 non-magnetic metals in r²SCAN, 1.5 times the k-points along each axis changed the highest line's Grüneisen parameter by 3% or less in 18, and by 10 and 14% in the other two.", "The cell's angles change too, so the axes' changes needn't add up to the volume's.", "The k-points can move a metal's low modes far: in our tests a denser mesh raised one by half in one metal, and made a large imaginary one real in another.", "The values leave out spin–orbit coupling."], "caution": "Some of these results are doubtful; see the notes after them.", "structure": {"cell": {"a": 5.589, "b": 9.951, "c": 5.581, "beta": 107.77}, "sites": [["Zr", "4e", 0, 0.0766, 0.25], ["Zr", "4e", 0, 0.7542, 0.25], ["Ta", "4e", 0, 0.4403, 0.25], ["C", "8f", 0.2377, 0.4188, 0.0005]], "relaxed_in": "r²SCAN", "starting_structure": "a calculated one from the Alexandria database"}, "values": {"highest_mode_slope_cm-1_per_GPa": 4.2, "highest_mode_gruneisen_parameter": 1.2, "least_gruneisen_parameter_of_modes_from_50_cm-1": 0.4, "modes": [{"frequency_cm-1": 126, "symmetry": "Bg", "allowed_in": "Raman", "gruneisen_parameter": 0.4, "slope_cm-1_per_GPa": 0.3, "kinetic_energy_and_motion": "Zr 91%"}, {"frequency_cm-1": 148, "symmetry": "Bu", "allowed_in": "infrared", "gruneisen_parameter": 1.4, "slope_cm-1_per_GPa": 1.1, "kinetic_energy_and_motion": "Zr 53%, Ta 46%"}, {"frequency_cm-1": 152, "symmetry": "Bg", "allowed_in": "Raman", "gruneisen_parameter": 1.6, "slope_cm-1_per_GPa": 1.3, "kinetic_energy_and_motion": "Ta 80%, Zr 19%"}, {"frequency_cm-1": 156, "symmetry": "Ag", "allowed_in": "Raman", "gruneisen_parameter": 0.9, "slope_cm-1_per_GPa": 0.8, "kinetic_energy_and_motion": "Ta 88%"}, {"frequency_cm-1": 165, "symmetry": "Bu", "allowed_in": "infrared", "gruneisen_parameter": 1.5, "slope_cm-1_per_GPa": 1.3, "kinetic_energy_and_motion": "Zr 71%, Ta 27%"}, {"frequency_cm-1": 176, "symmetry": "Au", "allowed_in": "infrared", "gruneisen_parameter": 1.26, "slope_cm-1_per_GPa": 1.2, "kinetic_energy_and_motion": "Zr 55%, Ta 45%"}, {"frequency_cm-1": 190, "symmetry": "Bg", "allowed_in": "Raman", "gruneisen_parameter": 0.86, "slope_cm-1_per_GPa": 0.9, "kinetic_energy_and_motion": "Ta 75%, Zr 24%"}, {"frequency_cm-1": 195, "symmetry": "Ag", "allowed_in": "Raman", "gruneisen_parameter": 1.06, "slope_cm-1_per_GPa": 1.1, "kinetic_energy_and_motion": "Zr 91%"}, {"frequency_cm-1": 196, "symmetry": "Bu", "allowed_in": "infrared", "gruneisen_parameter": 1.66, "slope_cm-1_per_GPa": 1.7, "kinetic_energy_and_motion": "Zr 97%"}, {"frequency_cm-1": 218, "symmetry": "Bg", "allowed_in": "Raman", "gruneisen_parameter": 0.82, "slope_cm-1_per_GPa": 0.9, "kinetic_energy_and_motion": "Zr 69%, Ta 29%"}, {"frequency_cm-1": 222, "symmetry": "Bg", "allowed_in": "Raman", "gruneisen_parameter": 1.3, "slope_cm-1_per_GPa": 1.5, "kinetic_energy_and_motion": "Zr 98%"}, {"frequency_cm-1": 229, "symmetry": "Ag", "allowed_in": "Raman", "gruneisen_parameter": 1.21, "slope_cm-1_per_GPa": 1.5, "kinetic_energy_and_motion": "Zr 95%"}, {"frequency_cm-1": 246, "symmetry": "Bu", "allowed_in": "infrared", "gruneisen_parameter": 1.08, "slope_cm-1_per_GPa": 1.4, "kinetic_energy_and_motion": "Zr 74%, Ta 25%"}, {"frequency_cm-1": 258, "symmetry": "Bg", "allowed_in": "Raman", "gruneisen_parameter": 1.24, "slope_cm-1_per_GPa": 1.7, "kinetic_energy_and_motion": "Zr 94%"}, {"frequency_cm-1": 261, "symmetry": "Au", "allowed_in": "infrared", "gruneisen_parameter": 1.47, "slope_cm-1_per_GPa": 2.0, "kinetic_energy_and_motion": "Zr 94%"}, {"frequency_cm-1": 525, "symmetry": "Au", "allowed_in": "infrared", "gruneisen_parameter": 1.05, "slope_cm-1_per_GPa": 2.9, "kinetic_energy_and_motion": "C 94%"}, {"frequency_cm-1": 526, "symmetry": "Bg", "allowed_in": "Raman", "gruneisen_parameter": 1.21, "slope_cm-1_per_GPa": 3.4, "kinetic_energy_and_motion": "C 98%"}, {"frequency_cm-1": 531, "symmetry": "Bu", "allowed_in": "infrared", "gruneisen_parameter": 1.2, "slope_cm-1_per_GPa": 3.4, "kinetic_energy_and_motion": "C 96%"}, {"frequency_cm-1": 560, "symmetry": "Bg", "allowed_in": "Raman", "gruneisen_parameter": 1.45, "slope_cm-1_per_GPa": 4.3, "kinetic_energy_and_motion": "C 98%; stretches Ta–C"}, {"frequency_cm-1": 566, "symmetry": "Bu", "allowed_in": "infrared", "gruneisen_parameter": 1.5, "slope_cm-1_per_GPa": 4.5, "kinetic_energy_and_motion": "C 93%; stretches Ta–C"}, {"frequency_cm-1": 569, "symmetry": "Ag", "allowed_in": "Raman", "gruneisen_parameter": 0.91, "slope_cm-1_per_GPa": 2.8, "kinetic_energy_and_motion": "C 98%"}, {"frequency_cm-1": 592, "symmetry": "Bu", "allowed_in": "infrared", "gruneisen_parameter": 1.11, "slope_cm-1_per_GPa": 3.5, "kinetic_energy_and_motion": "C 94%; stretches Ta–C"}, {"frequency_cm-1": 595, "symmetry": "Ag", "allowed_in": "Raman", "gruneisen_parameter": 0.97, "slope_cm-1_per_GPa": 3.1, "kinetic_energy_and_motion": "C 99%; stretches Ta–C"}, {"frequency_cm-1": 595, "symmetry": "Au", "allowed_in": "infrared", "gruneisen_parameter": 1.09, "slope_cm-1_per_GPa": 3.5, "kinetic_energy_and_motion": "C 99%; stretches Ta–C"}, {"frequency_cm-1": 598, "symmetry": "Bg", "allowed_in": "Raman", "gruneisen_parameter": 0.94, "slope_cm-1_per_GPa": 3.0, "kinetic_energy_and_motion": "C 99%; stretches Ta–C"}, {"frequency_cm-1": 633, "symmetry": "Au", "allowed_in": "infrared", "gruneisen_parameter": 1.28, "slope_cm-1_per_GPa": 4.3, "kinetic_energy_and_motion": "C 100%; stretches Ta–C"}, {"frequency_cm-1": 656, "symmetry": "Ag", "allowed_in": "Raman", "gruneisen_parameter": 1.2, "slope_cm-1_per_GPa": 4.2, "kinetic_energy_and_motion": "C 99%; stretches Ta–C"}], "bulk_modulus_GPa": 188, "percent_change_of_axes_for_1_percent_of_volume": {"a": 0.28, "b": 0.43, "c": 0.28}}, "ground_state": {"method": "r²SCAN", "program": "dft", "energy_above_hull_meV_per_atom": 48, "magnetic_order": "none"}, "notes_on_the_results": {"notes": ["If it's really a metal, free electrons largely hide the infrared lines.", "A separate calculation of its harmonic spectrum, by frozen waves, found no imaginary mode at its own wavevectors."]}, "run_times": {"this_property": ["r²SCAN relaxation in a fixed cell, 7 runs (10 atoms, 600 k-points): from 10 s (3 steps) to 43 s (4 steps) on 16 vCPUs, summing to 2.5 min.", "r²SCAN DFPT Γ-point phonons with their ground state, 3 runs (10 atoms, 600 k-points): 25 to 30 min each on 16 vCPUs (Intel Xeon), summing to 81 min.", "Together these used 22 vCPU-hours."]}}